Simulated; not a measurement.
{"formula": "Pb2CrO5", "space_group": "C2/m", "property": "dielectric response", "method": {"name": "r²SCAN perturbation theory, at 0 K", "program": "dft", "known_error": "In our tests of r²SCAN on salts of Pb or Bi, without spin–orbit coupling, the static permittivity was typically 17% from the measured one and up to 68% (12 crystals), and no electronic permittivity under 10 was compared with a measurement."}, "notes": ["The indices and the reflectance, at normal incidence, hold well below the gap and above the vibrations, and the polarisability is by Clausius and Mossotti's relation. A single permittivity is a mean over directions, and the single index and the reflectance follow from the mean electronic permittivity. The principal indices are listed lowest first, and the birefringence is their spread.", "Tensors have x along a and y in the plane of a and b, and a Born tensor is that of the atom at its site's listed position, with a row for each direction of the field. An element's sites are numbered in the structure's order.", "The listed frequencies are harmonic, at Γ and transverse, with each degenerate set given once. Stability away from Γ wasn't calculated.", "The remaining notes are on the crystal's structure and ground state.", "The gap in r²SCAN is typically 20 to 30% too narrow, by our tests."], "structure": {"cell": {"a": 13.994, "b": 5.705, "c": 7.16, "beta": 114.59}, "sites": [["Pb", "4i", 0.0197, 0, 0.2656], ["Pb", "4i", 0.3576, 0, 0.8897], ["Cr", "4i", 0.3298, 0, 0.3394], ["O", "4g", 0, 0.2478, 0], ["O", "4i", 0.2044, 0, 0.2944], ["O", "4i", 0.403, 0, 0.5897], ["O", "8j", 0.1458, 0.2681, 0.7692]], "relaxed_in": "r²SCAN", "starting_structure": "a measured one from the Crystallography Open Database"}, "values": {"static_permittivity": 25.1, "electronic_permittivity": 4.92, "ionic_permittivity": 20.2, "refractive_index": 2.22, "principal_refractive_indices": [2.159, 2.179, 2.312], "birefringence": 0.153, "reflectance_below_the_gap": 0.143, "electronic_polarisability_Å3_per_formula_unit": 17.6, "static_permittivity_tensor": [[20.9, 0, -4.7], [0, 36.2, 0], [-4.7, 0, 18.2]], "electronic_permittivity_tensor": [[4.93, 0, -0.28], [0, 4.66, 0], [-0.28, 0, 5.16]], "born_charges_e": [{"site": "Pb1", "mean": 3.47, "tensor": [[3.51, 0, -0.36], [0, 3.6, 0], [-0.61, 0, 3.28]]}, {"site": "Pb2", "mean": 3.18, "tensor": [[3.45, 0, -0.04], [0, 2.84, 0], [-0.25, 0, 3.25]]}, {"site": "Cr", "mean": 3.29, "tensor": [[3.34, 0, -0.59], [0, 2.68, 0], [0.6, 0, 3.84]]}, {"site": "O1", "mean": -2.78, "tensor": [[-2.26, 0, -0.07], [0, -3.14, 0], [-0.16, 0, -2.93]]}, {"site": "O2", "mean": -1.81, "tensor": [[-4.07, 0, -0.5], [0, -0.73, 0], [-0.78, 0, -0.64]]}, {"site": "O3", "mean": -1.96, "tensor": [[-0.76, 0, 0.16], [0, -0.81, 0], [0.03, 0, -4.31]]}, {"site": "O4", "mean": -1.69, "tensor": [[-1.61, -1.21, 0.7], [-1.02, -2.22, 0.67], [0.58, 0.85, -1.25]]}], "infrared_active_frequencies_cm-1": [48, 69, 72, 77, 93, 100, 100, 129, 130, 313, 325, 337, 360, 366, 384, 400, 418, 877, 881, 882, 907], "permittivity_that_each_adds": [9.46, 0.64, 0.07, 0.0, 3.21, 0.0, 3.9, 0.06, 0.3, 0.8, 0.21, 0.03, 0.01, 0.41, 0.04, 0.13, 0.27, 0.22, 0.14, 0.19, 0.08], "other_optical_frequencies_cm-1": [40, 42, 51, 67, 84, 87, 95, 102, 106, 118, 119, 149, 296, 331, 352, 356, 369, 396, 397, 488, 866, 881, 888, 903], "highest_polar_longitudinal_frequency_cm-1": 956}, "measured": ["Measured: refractive index 2.44 (phoenicochroite, at 589 nm, middle principal value).", "Measured: refractive index 2.34 (phoenicochroite, single crystal, at 589 nm, least principal value).", "Measured: refractive index 2.65 (phoenicochroite, at 589 nm, greatest principal value)."], "ground_state": {"method": "r²SCAN", "program": "dft", "energy_above_hull_meV_per_atom": 0, "magnetic_order": "none"}, "notes_on_the_results": {"notes": ["Of the 20.2 that the ions add to the mean permittivity, 9.46 comes from the vibration at 48 cm⁻¹ (kinetic energy 49% O, 30% Cr and 21% Pb), 3.90 from that at 100 cm⁻¹ (39% O, 31% Pb and 30% Cr) and 3.21 from that at 93 cm⁻¹ (48% O, 28% Cr and 24% Pb). The polar vibrations' mean frequency, weighted by what each adds and taken over inverse squares, is 64 cm⁻¹.", "The lowest optical vibration's kinetic energy is 90% Pb, and the highest one's 86% O and 14% Cr.", "The structure's symmetry forbids piezoelectricity."]}, "run_times": {"this_property": ["r²SCAN DFPT Γ-point phonons, permittivity and Born charges with their ground state (16 atoms, 60 k-points, further k-points of its own for the field's response): 44 s on 16 vCPUs (AMD EPYC).", "r²SCAN DFPT Γ-point phonons with their ground state (16 atoms, 240 k-points): 1.9 min on 16 vCPUs (AMD EPYC).", "Together these used 42 vCPU-minutes."]}}